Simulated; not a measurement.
{"formula": "RbCuCoCl4", "space_group": "P2_1/m", "property": "refractive index and optical absorption", "method": {"name": "r²SCAN+U+rVV10 by independent particles, moved to HSE06's gap, without excitons, local fields, phonons or spin–orbit coupling", "program": "dft", "known_error": "We have no test on magnets, and in our tests on 54 other crystals with direct gaps over 1.2 eV, it missed the refractive index measured below the gap by 3% on average."}, "notes": ["In a magnet one shift for all transitions is crude, and those within an ion's own shell, which colour many such crystals, are missing.", "The onsets share the error of HSE06's gap. In our tests on 44 magnetic insulators of 3d metals, HSE06 missed the measured gap, mostly an edge of absorption, by 0.7 eV on average, and was usually too wide.", "Coordinates of k are in the reciprocal axes of the conventional cell.", "The remaining notes are on the crystal's structure and ground state.", "r²SCAN binds monovalent Cu in halides too weakly against divalent Cu and the metal, by 0.3 to 0.5 eV for each Cu atom in our tests against measurement. So it makes the real CuCl, CuBr and CuI unstable, and halides with less Cu too stable.", "In our tests on five chlorides and bromides, the gap in r²SCAN with a U was up to 1.5 eV too narrow.", "r²SCAN+U+rVV10 can choose the wrong magnetic order, or give one to a crystal that really has none."], "values": {"refractive_index_at_long_wavelengths": 1.75, "electronic_permittivity": 3.08, "refractive_index_at_589_nm": 1.79, "refractive_index_at_589_nm_by_polarisation": {"along b": 1.74, "perpendicular to the ab plane": 1.75, "along a": 1.89}, "birefringence_at_long_wavelengths": 0.11, "birefringence_at_589_nm": 0.144, "abbe_number": 23, "onset_of_direct_absorption_at_1_per_μm_eV": 3.48, "onset_above_band_gap_eV": 0.17, "onset_of_direct_absorption_at_10_per_μm_eV": 3.56, "direct_absorption_at_589_nm_per_μm": 0, "efficiency_of_an_ideal_solar_cell_0.5_μm_thick_by_direct_absorption_percent": 1.6}, "structure": {"cell": {"a": 5.787, "b": 7.025, "c": 8.869, "beta": 106.65}, "sites": [["Rb", "2e", 0.2333, 0.25, 0.405], ["Cu", "2e", 0.6619, 0.25, 0.8492], ["Co", "2e", 0.1642, 0.25, 0.8194], ["Cl", "2e", 0.0189, 0.25, 1.0305], ["Cl", "2e", 0.8218, 0.25, 0.6072], ["Cl", "4f", 0.3921, -0.0002, 0.7792]], "relaxed_in": "r²SCAN+U+rVV10 (U = 2.3 eV on Co)", "starting_structure": "a calculated one from the Alexandria database"}, "ground_state": {"method": "r²SCAN+U+rVV10", "program": "dft", "energy_above_hull_meV_per_atom": 62, "magnetic_order": "antiferromagnetic"}, "notes_on_the_results": {"notes": ["Every transition is moved up by 1.58 eV, which makes the least direct gap 3.34 eV, as in HSE06. The band gap in HSE06 is 3.30 eV, and without phonons nothing is absorbed between the two.", "The transition across r²SCAN+U+rVV10's least direct gap, at the zone-boundary point k = (0.5, 0, 0), is forbidden or nearly so: its Kane energy 2|p|²/m is under 0.01 eV. No transition at that point up to 3.0 eV higher has a mean Kane energy of 1 eV.", "Some polarisation reaches 1 per μm at 3.34 eV, and at 3.51 eV all of them do, a spread of 0.17 eV. The first polarisation lies along b and the last at 38° from c, 90° apart. In between, the strongest absorption falls back to 0.67 per μm, at 3.44 eV.", "Up to 10 eV, the mean ε₂, smoothed by 0.1 eV, has a peak of 1.4 at 3.8 eV."]}, "run_times": {"this_property": ["HSE06 single point with band energies (14 atoms, 24 k-points, bands at 5 k-points, spin-polarised): 2.1 min on 16 vCPUs (Intel Xeon).", "r²SCAN+U+rVV10 single point with independent-particle optics (14 atoms, 126 k-points, 147 bands, k·p interpolation between the k-points, spin-polarised): 2.6 min on 16 vCPUs (Intel Xeon).", "r²SCAN+U+rVV10 single point with independent-particle optics (14 atoms, 126 k-points, 1 k-point for the optics, 35 empty bands, spin-polarised): 1.7 min on 16 vCPUs (Intel Xeon).", "Together these used 1.7 vCPU-hours."]}}